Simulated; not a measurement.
{"formula": "Sr3MgV2O9", "space_group": "P-3m1", "property": "elastic stiffness", "method": {"name": "r²SCAN, from the stresses under strains of about 1% with the atoms relaxed, at 0 K", "program": "dft", "known_error": "In our tests of r²SCAN on semiconductors and insulators without moments, the bulk modulus was typically 6% from the measured one (167 crystals), and the shear modulus 4%, mostly too high (57)."}, "notes": ["The constants are the independent ones, in Voigt's notation, with x along a and y in the plane of a and b.", "The first three moduli are a polycrystal's, as Hill's means of Reuss's and Voigt's bounds, and they give the sound speeds and the Debye temperature. The hydrostatic bulk modulus is a single crystal's, in the limit of zero pressure. The minimum conductivity is Cahill's estimate of what vibrations alone would carry in the same solid fully disordered, at high temperature, and isn't the crystal's.", "An elastically stable crystal can still have unstable vibrations.", "The remaining notes are on the crystal's structure and ground state.", "The gap in r²SCAN is typically 20 to 30% too narrow, by our tests."], "values": {"bulk_modulus_GPa": 151, "shear_modulus_GPa": 97.6, "young_modulus_GPa": 241, "poisson_ratio": 0.23, "elastically_stable": true, "elastic_constants_GPa": {"C11": 293, "C12": 90.1, "C13": 76.3, "C33": 285, "C44": 90.8, "C14": 12.8}, "density_g_per_cm3": 5.09, "hydrostatic_bulk_modulus_GPa": 151, "bulk_modulus_bounds_GPa": [151, 151], "shear_modulus_bounds_GPa": [96.7, 98.6], "universal_anisotropy_index": 0.1, "bulk_over_shear_modulus": 1.54, "young_moduli_along_x_y_z_GPa": [252, 252, 254], "linear_compressibilities_along_x_y_z_per_TPa": [2.14, 2.14, 2.37], "longitudinal_sound_speed_km_per_s": 7.43, "transverse_sound_speed_km_per_s": 4.38, "mean_sound_speed_km_per_s": 4.85, "debye_temperature_K": 638, "minimum_lattice_thermal_conductivity_W_per_m_K": 1.8}, "structure": {"cell": {"a": 5.466, "c": 6.717}, "sites": [["Sr", "1a", 0, 0, 0], ["Sr", "2d", "1/3", "2/3", 0.3184], ["Mg", "1b", 0, 0, 0.5], ["V", "2d", "1/3", "2/3", 0.8179], ["O", "3e", 0.5, 0, 0], ["O", "6i", 0.1737, 0.8263, 0.6775]], "relaxed_in": "r²SCAN", "starting_structure": "a calculated one from the Alexandria database"}, "ground_state": {"method": "r²SCAN", "program": "dft", "energy_above_hull_meV_per_atom": 92, "magnetic_order": "none"}, "run_times": {"this_property": ["r²SCAN relaxation in a fixed cell for the elastic constants, 5 runs (15 atoms, 135 k-points): from 8 s (2 steps) to 20 s (5 steps) on 16 vCPUs (AMD EPYC), summing to 63 s."]}}